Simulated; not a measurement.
{"formula": "NaGaI2", "space_group": "P4/mmm", "property": "band gap", "method": {"name": "HSE06, without phonons or spin–orbit coupling, but for the values that name the coupling", "program": "dft", "known_error": "In our tests on 31 oxides and halides of Zn, Cd, Ga, In, Ge, Sn or Sb, HSE06's gap was nearly always narrower than the measured one, by 0.55 eV on average."}, "notes": ["The change that spin–orbit coupling makes to the gap is from HSE06 made self-consistent with it."], "structure": {"cell": {"a": 4.564, "c": 6.463}, "sites": [["Na", "1a", 0, 0, 0], ["Ga", "1d", 0.5, 0.5, 0.5], ["I", "1b", 0, 0, 0.5], ["I", "1c", 0.5, 0.5, 0]], "relaxed_in": "r²SCAN+rVV10", "starting_structure": "a calculated one from the Open Quantum Materials Database"}, "values": {"band_gap_eV": 1.86, "gap_type": "direct", "valence_top_at": "R", "conduction_bottom_at": "R", "least_direct_gap_eV": 1.86, "band_gap_with_spin_orbit_eV": 1.81, "least_direct_gap_with_spin_orbit_eV": 1.81}, "ground_state": {"method": "r²SCAN+rVV10", "program": "dft", "energy_above_hull_meV_per_atom": 73, "band_gap_eV": 1.54, "band_gap_with_spin_orbit_eV": 1.5, "magnetic_order": "none"}, "run_times": {"this_property": ["HSE06 single point with band energies, 2 runs (4 atoms, 64 k-points, bands at 1 k-point): 4 to 6 s each on 16 vCPUs.", "HSE06 single point (4 atoms, 32 k-points): 4 s on 16 vCPUs (Intel Xeon).", "HSE06+SOC single point (4 atoms, 32 k-points): 8 s on 16 vCPUs (AMD EPYC).", "Together these used 5.9 vCPU-minutes."]}}